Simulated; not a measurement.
{"material": "amorphous Ga₀.₈Zr₀.₂O₁.₆ on SiGe₃", "family": "amorphous insulators on silicon, germanium and other cubic channels", "design": {"channel": "SiGe3", "host": "Ga", "guest": "Zr", "share": 0.2, "nitrogen": 0}, "what": "one cell of amorphous Ga₀.₈Zr₀.₂O₁.₆", "formula": "Ga36Zr9O72", "method": "Quenched from the melt with the learned potential PET-MAD, which also gave the vibrations, and relaxed with its cell in r²SCAN (our DFT code). The gap with vibrations is from one snapshot, so its difference from the gap at rest is noisy. A gap is at Γ. It passes over one filled level for every 20 anions, and up to as many empty ones that are spread over fewer than ten atoms. The optical permittivity is from r²SCAN in VASP.", "check_against_measurements": {"summary": "This method failed its check, against internal photoemission from one group on 12 channels and photoemission from seven groups on silicon. Between channels, a change in the insulator's conduction edge over the channel's valence edge was 0.68 eV off (root mean square), where 0.5 was allowed and predicting no change gives 0.70. A change of insulator was 0.69 eV off for electrons, against 0.64, and 0.87 for holes, against 0.92. Without silica, both were about twice as far off as predicting no change. Against internal photoemission, the conduction edges of insulators other than silica lay 0.5 eV too low on silicon, on average, and 0.5 eV too high on germanium. Barriers for holes were 0.7 eV too high on average, and Al₂O₃'s and HfO₂'s on silicon 0.9 to 2.3 eV too high. Nine of the alloy channels weren't compared, SiGe among them. The channel's gap, which the barrier for electrons subtracts, is unchecked, as are the density, the permittivity and the bonds.", "properties": {}}, "caveats": ["By our own rule, a cell is partly crystallised if its cations' strongest Bragg peak is over half a perfect crystal's. Glassy ones have 0.15 to 0.4 of it, and some lie between.", "The hybrid's gaps of these glasses can miss those of real films by about 2 eV either way. Silica's is 9.9 eV against a measured 8.9 (Afanas'ev and Stesmans, 2000)."], "quench_ps": 15.0, "partly_crystallised": false, "density_g_cm3": 5.117, "optical_permittivity_zz": 3.672, "gap_ev": {"r2scan": 3.136, "hse06": 4.263, "dielectric_dependent_pbe0": 5.226, "dielectric_dependent_pbe0_with_vibrations": 4.924}, "cations": {"Ga": {"anions_around": 4.472, "median_bond_angstrom": 1.883}, "Zr": {"anions_around": 6.556, "median_bond_angstrom": 2.135}}, "largest_force_left_ev_angstrom": 0.035, "structure_from_learned_potential": {"lattice_angstrom": [[11.344, 0.0, 0.0], [0.0, 11.344, 0.0], [0.0, 0.0, 11.344]], "sites_fractional": [["O", 0.2532, 0.3976, 0.2197], ["Ga", 0.6665, 0.8823, 0.6185], ["O", 0.002, 0.7171, 0.5032], ["O", 0.8537, 0.5502, 0.4513], ["Ga", 0.9796, 0.1171, 0.358], ["O", 0.991, 0.9283, 0.7012], ["Zr", 0.8754, 0.368, 0.4703], ["Zr", 0.0067, 0.671, 0.1021], ["Ga", 0.1192, 0.3324, 0.2899], ["O", 0.7134, 0.5823, 0.8769], ["O", 0.2832, 0.5324, 0.6726], ["Ga", 0.7423, 0.9669, 0.3032], ["O", 0.9344, 0.1901, 0.7747], ["Ga", 0.7178, 0.4612, 0.7608], ["O", 0.2013, 0.7708, 0.6286], ["O", 0.7359, 0.9902, 0.1414], ["Ga", 0.488, 0.4897, 0.9312], ["Ga", 0.835, 0.6933, 0.9063], ["O", 0.008, 0.8496, 0.1442], ["Zr", 0.7234, 0.6374, 0.3197], ["O", 0.8953, 0.5685, 0.008], ["O", 0.1241, 0.902, 0.3883], ["O", 0.7889, 0.7958, 0.0265], ["O", 0.6752, 0.8022, 0.7554], ["O", 0.8862, 0.2485, 0.3242], ["Ga", 0.2152, 0.5011, 0.816], ["O", 0.324, 0.4521, 0.9353], ["O", 0.1616, 0.1577, 0.733], ["Ga", 0.7617, 0.4654, 0.9981], ["O", 0.2612, 0.3058, 0.5403], ["O", 0.8438, 0.1684, 0.0396], ["Ga", 0.5284, 0.1367, 0.2807], ["O", 0.8247, 0.9971, 0.8847], ["O", 0.1279, 0.1967, 0.3724], ["O", 0.3586, 0.8152, 0.4255], ["O", 0.8891, 0.9733, 0.3644], ["O", 0.5663, 0.6734, 0.4285], ["Ga", 0.66, 0.127, 0.5477], ["Ga", 0.4599, 0.7322, 0.3248], ["O", 0.5396, 0.2984, 0.2798], ["O", 0.1631, 0.9257, 0.8346], ["Zr", 0.0754, 0.7822, 0.785], ["Ga", 0.1361, 0.1865, 0.5473], ["Ga", 0.5479, 0.2558, 0.7926], ["O", 0.9159, 0.6888, 0.7551], ["Ga", 0.5203, 0.0479, 0.9761], ["Ga", 0.2067, 0.3986, 0.0523], ["Zr", 0.1857, 0.7526, 0.4543], ["O", 0.6827, 0.5554, 0.6251], ["O", 0.3748, 0.639, 0.213], ["O", 0.4711, 0.4503, 0.5144], ["O", 0.1483, 0.5521, 0.0915], ["Ga", 0.4005, 0.9688, 0.4794], ["O", 0.6547, 0.0826, 0.3699], ["O", 0.4771, 0.6718, 0.6872], ["Ga", 0.3704, 0.9695, 0.1781], ["Ga", 0.9912, 0.6049, 0.3671], ["O", 0.2941, 0.0671, 0.5539], ["O", 0.0112, 0.0792, 0.5198], ["O", 0.3117, 0.8496, 0.0584], ["O", 0.5984, 0.1762, 0.9267], ["Ga", 0.3059, 0.46, 0.5308], ["Ga", 0.9832, 0.3411, 0.7312], ["O", 0.3665, 0.0593, 0.9123], ["Ga", 0.656, 0.8454, 0.1092], ["Ga", 0.0438, 0.059, 0.7966], ["O", 0.4103, 0.0316, 0.3296], ["O", 0.2183, 0.0318, 0.1651], ["O", 0.8659, 0.4459, 0.6681], ["O", 0.0278, 0.4442, 0.3625], ["Zr", 0.9263, 0.9217, 0.535], ["O", 0.9974, 0.7667, 0.9432], ["Zr", 0.8395, 0.6395, 0.6071], ["O", 0.2067, 0.6646, 0.8381], ["Ga", 0.2365, 0.5601, 0.2493], ["Ga", 0.6252, 0.4229, 0.1986], ["O", 0.4823, 0.6558, 0.9493], ["O", 0.0912, 0.4058, 0.8307], ["O", 0.0421, 0.0598, 0.9645], ["O", 0.2588, 0.5733, 0.4237], ["O", 0.664, 0.1792, 0.7115], ["Ga", 0.5375, 0.5895, 0.5666], ["O", 0.8914, 0.6438, 0.2435], ["Ga", 0.1182, 0.1432, 0.0816], ["Ga", 0.3761, 0.2009, 0.5886], ["O", 0.0003, 0.074, 0.194], ["Ga", 0.5401, 0.7714, 0.8344], ["O", 0.1203, 0.6756, 0.2838], ["Ga", 0.4158, 0.7261, 0.0788], ["O", 0.4916, 0.8299, 0.1921], ["O", 0.5895, 0.4237, 0.0362], ["O", 0.2228, 0.2425, 0.9933], ["O", 0.3909, 0.8317, 0.8011], ["Ga", 0.3015, 0.9107, 0.9074], ["O", 0.0533, 0.2963, 0.138], ["O", 0.0148, 0.3091, 0.5698], ["Ga", 0.099, 0.9416, 0.2355], ["O", 0.3936, 0.238, 0.7481], ["O", 0.7257, 0.2816, 0.5074], ["O", 0.7727, 0.0065, 0.5845], ["O", 0.6984, 0.8125, 0.2765], ["Zr", 0.7826, 0.1652, 0.8679], ["O", 0.7852, 0.3946, 0.1457], ["O", 0.5415, 0.9688, 0.563], ["Ga", 0.3213, 0.7013, 0.7165], ["O", 0.4861, 0.0766, 0.1308], ["O", 0.6277, 0.5972, 0.1863], ["Ga", 0.582, 0.3469, 0.4381], ["O", 0.5548, 0.419, 0.7937], ["O", 0.5589, 0.8874, 0.9732], ["O", 0.7838, 0.3562, 0.8743], ["Ga", 0.275, 0.1831, 0.8479], ["O", 0.5134, 0.2087, 0.5084], ["Zr", 0.8929, 0.9711, 0.0429], ["Ga", 0.8851, 0.2687, 0.1576], ["O", 0.7772, 0.787, 0.5301], ["O", 0.6774, 0.4569, 0.3587]]}, "structure_after_r2scan": {"lattice_angstrom": [[11.558, 0.155, -0.029], [0.155, 11.193, -0.279], [-0.029, -0.279, 11.254]], "sites_fractional": [["O", 0.2409, 0.3953, 0.2152], ["Ga", 0.6482, 0.8689, 0.5739], ["O", 0.0173, 0.7564, 0.4834], ["O", 0.8638, 0.568, 0.4866], ["Ga", 0.9805, 0.1125, 0.3632], ["O", 0.9912, 0.9292, 0.7059], ["Zr", 0.8714, 0.378, 0.4851], ["Zr", 0.0003, 0.6657, 0.113], ["Ga", 0.1112, 0.3344, 0.2929], ["O", 0.7306, 0.6027, 0.8289], ["O", 0.2819, 0.5287, 0.6672], ["Ga", 0.7476, 0.9661, 0.3064], ["O", 0.9326, 0.1923, 0.7817], ["Ga", 0.7148, 0.4425, 0.7615], ["O", 0.2051, 0.7679, 0.6229], ["O", 0.7304, 0.9889, 0.145], ["Ga", 0.4874, 0.4916, 0.9373], ["Ga", 0.849, 0.6828, 0.9088], ["O", 0.0077, 0.8473, 0.1362], ["Zr", 0.7381, 0.6494, 0.3572], ["O", 0.8785, 0.5606, 0.0181], ["O", 0.1699, 0.9079, 0.3523], ["O", 0.7934, 0.792, 0.0285], ["O", 0.6598, 0.7837, 0.7102], ["O", 0.8863, 0.2468, 0.3375], ["Ga", 0.2214, 0.5021, 0.8136], ["O", 0.3282, 0.4505, 0.9366], ["O", 0.1601, 0.1557, 0.7332], ["Ga", 0.761, 0.4531, 0.0171], ["O", 0.2626, 0.3069, 0.5328], ["O", 0.8313, 0.1662, 0.0469], ["Ga", 0.5327, 0.1401, 0.2786], ["O", 0.817, 0.99, 0.8853], ["O", 0.1245, 0.1946, 0.3683], ["O", 0.3727, 0.807, 0.415], ["O", 0.8922, 0.97, 0.3662], ["O", 0.5749, 0.7023, 0.4629], ["Ga", 0.6608, 0.1284, 0.5478], ["Ga", 0.4846, 0.716, 0.3151], ["O", 0.5507, 0.3045, 0.2877], ["O", 0.1618, 0.9231, 0.8425], ["Zr", 0.079, 0.7779, 0.7812], ["Ga", 0.1416, 0.1801, 0.541], ["Ga", 0.5433, 0.249, 0.7947], ["O", 0.9237, 0.6983, 0.7369], ["Ga", 0.5228, 0.0444, 0.9711], ["Ga", 0.207, 0.4009, 0.0444], ["Zr", 0.1971, 0.7615, 0.4403], ["O", 0.6686, 0.513, 0.6154], ["O", 0.3664, 0.6432, 0.2045], ["O", 0.4662, 0.4622, 0.4901], ["O", 0.1426, 0.5516, 0.083], ["Ga", 0.3956, 0.9667, 0.464], ["O", 0.6523, 0.083, 0.3703], ["O", 0.4739, 0.6462, 0.7072], ["Ga", 0.3596, 0.9935, 0.1711], ["Ga", 0.9922, 0.6133, 0.3861], ["O", 0.2935, 0.0718, 0.5462], ["O", 0.0253, 0.0619, 0.5171], ["O", 0.3208, 0.8629, 0.0581], ["O", 0.5972, 0.1739, 0.9278], ["Ga", 0.3054, 0.4609, 0.519], ["Ga", 0.9896, 0.3376, 0.7338], ["O", 0.3693, 0.062, 0.9103], ["Ga", 0.6567, 0.8412, 0.1081], ["Ga", 0.0456, 0.0615, 0.7964], ["O", 0.4079, 0.0445, 0.3232], ["O", 0.2105, 0.0486, 0.147], ["O", 0.8626, 0.4359, 0.6803], ["O", 0.0229, 0.4482, 0.3765], ["Zr", 0.9228, 0.9155, 0.5388], ["O", 0.0031, 0.7346, 0.939], ["Zr", 0.79, 0.6465, 0.6471], ["O", 0.2163, 0.6693, 0.8389], ["Ga", 0.2357, 0.5619, 0.2433], ["Ga", 0.6272, 0.4328, 0.2201], ["O", 0.4871, 0.6583, 0.9485], ["O", 0.0965, 0.4132, 0.8301], ["O", 0.0272, 0.0613, 0.9627], ["O", 0.2556, 0.5756, 0.417], ["O", 0.6668, 0.1802, 0.7146], ["Ga", 0.5341, 0.5888, 0.5695], ["O", 0.8885, 0.6399, 0.2594], ["Ga", 0.1048, 0.1528, 0.0741], ["Ga", 0.3781, 0.2048, 0.5821], ["O", 0.9926, 0.0727, 0.1926], ["Ga", 0.5419, 0.766, 0.824], ["O", 0.1124, 0.6709, 0.281], ["Ga", 0.4145, 0.7301, 0.0783], ["O", 0.5086, 0.8192, 0.183], ["O", 0.5972, 0.4536, 0.0512], ["O", 0.2103, 0.2443, 0.9855], ["O", 0.3945, 0.8345, 0.7931], ["Ga", 0.304, 0.9133, 0.9032], ["O", 0.0378, 0.2978, 0.1428], ["O", 0.0164, 0.3009, 0.572], ["Ga", 0.1053, 0.9468, 0.2155], ["O", 0.3922, 0.2359, 0.7472], ["O", 0.731, 0.2778, 0.5149], ["O", 0.7599, 0.9945, 0.5741], ["O", 0.7051, 0.8099, 0.2815], ["Zr", 0.7812, 0.1612, 0.8683], ["O", 0.7798, 0.3912, 0.1633], ["O", 0.5305, 0.9752, 0.5522], ["Ga", 0.3218, 0.6991, 0.7132], ["O", 0.4847, 0.0826, 0.1264], ["O", 0.5989, 0.6013, 0.2482], ["Ga", 0.5947, 0.3534, 0.4506], ["O", 0.5558, 0.4132, 0.8048], ["O", 0.5715, 0.885, 0.9586], ["O", 0.7745, 0.3537, 0.8855], ["Ga", 0.276, 0.1816, 0.8429], ["O", 0.5189, 0.2212, 0.5184], ["Zr", 0.8845, 0.9731, 0.0452], ["Ga", 0.8793, 0.2615, 0.1732], ["O", 0.7798, 0.7741, 0.5134], ["O", 0.7023, 0.4585, 0.379]]}, "run_times": ["r²SCAN and HSE06 on the channel's crystal in our DFT code (8 atoms): 227 s on 16 vCPUs (AMD EPYC).", "melt, quench and vibrations of the glass with PET-MAD, 6 runs (117 atoms): 2,547 to 2,969 s each on 4 vCPUs (AMD EPYC).", "r²SCAN relaxation of the glass in our DFT code, 6 runs (117 atoms): 190 to 483 s each on 16 vCPUs (AMD EPYC, Intel Xeon).", "levels of the glass in our DFT code, once with HSE06 and twice with dielectric-dependent PBE0, 6 runs (117 atoms): 322 to 690 s each on 16 vCPUs (AMD EPYC, Intel Xeon).", "melt and quench of the insulator on the channel with PET-MAD, 10 runs (247 atoms): 619 to 1,587 s each on 16 vCPUs (AMD EPYC, Intel Xeon).", "r²SCAN relaxation of the stack in our DFT code, 10 runs (247 atoms): 268 to 1,060 s each on 16 vCPUs (Intel Xeon)."]}